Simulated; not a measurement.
{"formula": "Sr2MnZn2As2O2", "space_group": "I4/mmm", "property": "plasma frequency and Fermi velocity", "method": {"name": "r²SCAN", "program": "The DFT code and BoltzTraP2 26.3.1", "known_error": "In our tests on 28 metals, its plasma frequencies missed the measured ones by 13% in the median and were mostly too high, most of all in the magnets Fe and FeSn, at 1.7 and 2.6 times the measured."}, "notes": ["BoltzTraP2 interpolated the bands from 432 irreducible k-points. The sums over the Fermi surface are at 300 K, without spin–orbit coupling. The plasma frequency is Drude's, unscreened. All electrons are taken to have one mean free path λ, which isn't calculated. Correlations that make electrons heavier are left out.", "These are the figures of the magnetic order that is given, and can change much with that order.", "The remaining notes are on the crystal's structure and ground state.", "r²SCAN can give a metal moments that are too large, or that the real one lacks, and can choose the wrong order."], "structure": {"cell": {"a": 4.136, "c": 18.596}, "sites": [["Sr", "4e", 0, 0, 0.4124], ["Mn", "2a", 0, 0, 0], ["Zn", "4d", 0, 0.5, 0.25], ["As", "4e", 0, 0, 0.1692], ["O", "4c", 0, 0.5, 0]], "relaxed_in": "r²SCAN", "starting_structure": "a calculated one from the Materials Project"}, "values": {"plasma_frequency_eV": 2.04, "rms_fermi_velocity_1e5_m_per_s": 6.57, "resistivity_times_mean_free_path_1e-16_ohm_m2": 80.6, "lowest_plasma_frequency_eV": 0.21, "highest_plasma_frequency_eV": 2.5, "resistivity_times_mean_free_path_along_best_axis_1e-16_ohm_m2": 54.0, "resistivity_times_mean_free_path_along_worst_axis_1e-16_ohm_m2": null}, "ground_state": {"method": "r²SCAN", "program": "dft", "energy_above_hull_meV_per_atom": 10, "magnetic_order": "antiferromagnetic"}, "notes_on_the_results": {"notes": ["The plasma frequency is 2.50 eV in the ab plane and 0.21 along c, with a root mean square of 2.04. On their own k-mesh, these sums have 0.065 states per eV and atom at the Fermi level.", "The resistivity times λ is 54.0 × 10⁻¹⁶ Ω m² in the ab plane and 6500 along c, with a harmonic mean of 80.6. A product of over 999 isn't given as a value, since it is only rough, and the k-mesh's noise can make it far too low."]}, "run_times": {"this_property": ["r²SCAN single point with band energies, 7 runs (18 atoms, 288 k-points, spin-polarised): from 23 s (bands at 40 k-points) to 1.9 min (bands at 320 k-points) on 16 vCPUs (AMD EPYC), summing to 8.9 min.", "BoltzTraP2, band interpolation and Boltzmann transport, 4 runs (18 atoms, 12 bands): from 5 s (84 irreducible k-points) to 13 s (432 irreducible k-points) on 4 vCPUs (AMD EPYC), summing to 33 s.", "Together these used 2.4 vCPU-hours."]}}